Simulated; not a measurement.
{"formula": "C14H34CuN4O18S2", "space_group": "P-1", "property": "orbital make-up of the electronic states", "method": {"name": "r²SCAN+rVV10, with Löwdin's projections of the states", "program": "our DFT code", "known_error": "In our tests on 61 crystals, our DFT code and VASP agreed within 0.05 eV on a centre and 1 point on a share nine times in ten, but another choice of orbitals often changes a share by 10 to 60% of itself, and typically moves a centre by 0.1 eV, or by 0.3 for an early metal's d and 0.7 for a metal's p."}, "notes": ["Our DFT code projects the states on free atoms' orbitals, made orthogonal by Löwdin's method, and our own script averages over energy, so counts and shares are approximate.", "A shell's centre is the mean energy of the middle 80% of its filled states, over all its element's atoms, and its marks are the means around their 10% and 90% points. Its count includes its share of the bonds, so a formally empty shell has one too.", "Energies are from the valence-band top, and states are counted down to −12 eV. A shell may have gaps between its marks, so its centre is a mean and needn't be a level. Weight in a distant band can pull a mark far out, and the centre too.", "The shares of the highest filled and the lowest empty state are means over any states that are degenerate with them. Those within 0.3 eV can differ, since a flatter band nearby can outweigh that state.", "The rest of the states lies in shells that aren't named, such as most elements' outer s, or in no orbital, as between the atoms. Most metals' empty p shells aren't projected on, so their neighbours' counts and shares take in part of that weight.", "The remaining notes are on the crystal's structure and ground state.", "r²SCAN binds monovalent Cu in oxides too weakly against divalent Cu and the metal, by about 0.1 eV for each Cu atom in our test against measurement. So it makes Cu₂O unstable against CuO and Cu, though the real one is stable.", "Without a U, the gap in r²SCAN+rVV10 of a compound with moments on an open d shell can be several times too narrow.", "r²SCAN+rVV10 can choose the wrong magnetic order, or give one to a crystal that really has none."], "caution": "Some of these results are doubtful; see the notes after them.", "structure": {"cell": {"a": 6.647, "b": 8.076, "c": 12.057, "alpha": 84.6, "beta": 80.49, "gamma": 86.82}, "sites": [["N", "2i", 0.2599, 0.8743, 0.6757], ["N", "2i", 0.3211, 0.8048, 0.5028], ["H", "2i", -0.0129, 0.5551, 0.8341], ["H", "2i", 0.0316, 0.6952, 0.9773], ["H", "2i", 0.0692, 0.7098, 0.1034], ["H", "2i", 0.0954, 0.42, 0.5594], ["H", "2i", 0.1365, 0.2124, 0.7196], ["H", "2i", 0.1586, 0.3428, 0.3636], ["H", "2i", 0.2142, 0.5364, 0.8534], ["H", "2i", 0.2225, 0.9499, 0.1537], ["H", "2i", 0.2149, 0.1392, 0.1101], ["H", "2i", 0.252, 0.8697, 0.7619], ["H", "2i", 0.2641, 0.0514, 0.3203], ["H", "2i", 0.3636, 0.6255, 0.64], ["H", "2i", 0.3583, 0.729, 0.4364], ["H", "2i", 0.3988, 0.0481, 0.8601], ["H", "2i", 0.4131, 0.8669, 0.9162], ["H", "2i", 0.4024, 0.329, 0.9846], ["H", "2i", 0.4313, 0.3778, 0.1017], ["Cu", "1a", 0, 0, 0], ["C", "2i", 0.1423, 0.2927, 0.5431], ["C", "2i", 0.1647, 0.178, 0.6336], ["C", "2i", 0.1773, 0.2481, 0.4315], ["C", "2i", 0.2252, 0.0168, 0.6079], ["C", "2i", 0.2376, 0.087, 0.406], ["C", "2i", 0.2624, 0.972, 0.4965], ["C", "2i", 0.3183, 0.7506, 0.6106], ["O", "2i", -0.0092, 0.7597, 0.0451], ["O", "2i", 0.0949, 0.6134, 0.8579], ["O", "2i", 0.1286, 0.0416, 0.1312], ["O", "2i", 0.1729, 0.596, 0.2092], ["O", "2i", 0.3168, 0.9513, 0.8882], ["O", "2i", 0.4023, 0.8202, 0.1998], ["O", "2i", 0.3953, 0.2838, 0.0635], ["O", "2i", 0.4122, 0.5879, 0.3424], ["O", "2i", 0.4656, 0.4519, 0.8537], ["S", "2i", 0.3793, 0.6381, 0.2262]], "relaxed_in": "r²SCAN+rVV10", "starting_structure": "a measured one from the Crystallography Open Database"}, "values": {"filled_shells": {"N 2p": {"electrons_per_atom": 3.6, "centre_eV": -6.95, "lower_mark_eV": -11.7, "upper_mark_eV": -2.6}, "H 1s": {"electrons_per_atom": 0.5, "centre_eV": -7.41, "lower_mark_eV": -10.4, "upper_mark_eV": -4.0}, "Cu 3d": {"electrons_per_atom": 9.2, "centre_eV": -2.02, "lower_mark_eV": -4.8, "upper_mark_eV": -0.5}, "C 2p": {"electrons_per_atom": 2.8, "centre_eV": -5.27, "lower_mark_eV": -10.1, "upper_mark_eV": -1.0}, "O 2p": {"electrons_per_atom": 5.0, "centre_eV": -4.37, "lower_mark_eV": -8.4, "upper_mark_eV": -1.6}, "S 3p": {"electrons_per_atom": 1.2, "centre_eV": -6.84, "lower_mark_eV": -8.4, "upper_mark_eV": -4.7}}, "shares_within_0.3_eV_of_the_valence_band_top_percent": {"Cu 3d": 73, "O 2p": 22, "the rest": 4}, "shares_within_0.3_eV_of_the_conduction_band_bottom_percent": {"Cu 3d": 70, "O 2p": 24, "H 1s": 1, "the rest": 5}, "shares_of_the_highest_filled_state_percent": {"Cu 3d": 73, "O 2p": 23, "the rest": 4}, "shares_of_the_lowest_empty_state_percent": {"Cu 3d": 70, "O 2p": 24, "H 1s": 1, "the rest": 5}, "other_spins_edge_below_the_valence_band_top_eV": 0.59, "other_spins_edge_above_the_conduction_band_bottom_eV": 1.75, "top_and_bottom_have_opposite_spins": false}, "ground_state": {"method": "r²SCAN+rVV10", "program": "our DFT code", "energy_above_hull_meV_per_atom": 115, "magnetic_order": "ferromagnetic", "kind_of_order_is_decided_in_this_method": false}, "notes_on_the_results": {"notes": ["What a shell has below the lowest energy that is counted, as in the 2s bands of N, O and F, is left out, so its count can be short. That limit may run through a band here, so the marks and centres of N 2p, H 1s and C 2p may depend on it.", "The remaining notes are on the crystal's structure and ground state.", "Its volume ends 6% smaller than in the measured structure from which it began. The calculation leaves out thermal and zero-point expansion.", "The magnetic order is undecided, since the lowest states are too close to rank with confidence."]}, "run_times": {"this_property": ["Our DFT code, r²SCAN+rVV10 single point with density of states (73 atoms, 36 k-points, 315-point k-mesh for the density of states, spin-polarised): 8.7 min on 16 vCPUs (Intel Xeon)."]}}